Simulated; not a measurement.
{"formula": "K2Cr2HAsO10", "space_group": "P3_221", "property": "lattice thermal conductivity", "of": {"temperature_K": 300}, "method": {"name": "harmonic phonons by finite displacements in r²SCAN", "program": "Our DFT code for the forces and phonopy 4.13 for the interpolation, with our own scripts for the force constants and sums", "known_error": "In our tests of r²SCAN, 11 of 136 crystals with a measured structure had an imaginary mode, and in 7 crystals whose lowest mode was at 20i to 73i cm⁻¹, VASP's lay within 9 cm⁻¹ of it."}, "notes": ["The remaining notes are on the crystal's structure and ground state.", "In a chromate or an alkali metal's vanadate, the gap in r²SCAN can be too wide, as four were by 15 to 23% in our tests."], "caution": "Some of these results are doubtful; see the notes after them.", "structure": {"cell": {"a": 7.653, "c": 14.347}, "sites": [["K", "3a", 0.4463, 0, "2/3"], ["K", "3b", 0.3578, 0, "1/6"], ["Cr", "6c", 0.0122, 0.4308, 0.5933], ["H", "3a", 0.062, 0, "2/3"], ["As", "3b", 0.8698, 0, "1/6"], ["O", "6c", 0.0482, 0.9591, 0.5853], ["O", "6c", 0.0958, 0.5895, 0.1513], ["O", "6c", 0.1407, 0.6109, 0.6647], ["O", "6c", 0.149, 0.3859, 0.0169], ["O", "6c", 0.1844, 0.3663, 0.5356]], "relaxed_in": "r²SCAN", "starting_structure": "a calculated one from the Materials Project"}, "values": {"conductivity_W_per_m_K": null}, "ground_state": {"method": "r²SCAN", "program": "our DFT code", "energy_above_hull_meV_per_atom": 13, "magnetic_order": "none"}, "notes_on_the_results": {"notes": ["No conductivity was calculated, since the Boltzmann equation needs every phonon to be real.", "There are imaginary modes at 4 of the 4 wavevectors that were calculated. The lowest calculated mode is 845i cm⁻¹ at Γ. It has 82% of its kinetic energy on H and 14% on O, and moves the atoms mostly along c. H moves furthest. So the crystal would distort at 0 K, unless zero-point motion prevents it. Heat can make such a structure stable, which harmonic phonons can't show.", "The remaining notes are on the crystal's structure and ground state.", "Another structure of this formula, a measured one (COD 2014585) in space group P3_1, lies 5 meV per atom below the crystal."]}, "run_times": {"this_property": ["Our DFT code, r²SCAN single point (48 atoms, 24 k-points): 53 s on 4 vCPUs (Intel Xeon).", "Our DFT code, r²SCAN single point, 223 runs: from 15 s (48 atoms, 24 k-points) to 2.4 min (96 atoms, 12 k-points) on 16 vCPUs, summing to 3.8 h.", "Our DFT code, r²SCAN DFPT permittivity and Born charges with their ground state (48 atoms, 18 k-points, further k-points of its own for the field's response): 31 s on 16 vCPUs (AMD EPYC).", "phonopy, phonon spectrum and thermal properties from given force constants (48 atoms): 33 s on 4 vCPUs (Intel Xeon).", "phonopy, phonon density of states from given force constants (48 atoms): 5 s on 4 vCPUs (Intel Xeon).", "Together these used 61 vCPU-hours."]}}